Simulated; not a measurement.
{"formula": "SrMg2In4", "space_group": "I4/mmm", "property": "optical response and colour of a metal", "method": {"name": "r²SCAN", "program": "dft", "known_error": "In our tests on 21 metals, its reflectance near 633 nm missed the measured one by 4 percentage points in the median, but by 19 to 28 in copper, TiN and AuAl₂, and in an earlier test by 38 in VN."}, "notes": ["The spectrum is that of independent particles, without local fields or spin–orbit coupling. The free electrons' damping isn't calculated, but taken as 0.1 eV. The transitions between bands are smeared by 0.1 eV, and their lifetimes, which would smooth peaks and dips, are left out.", "A reflectance is a flat surface's at normal incidence, and the colour is that of its mirror reflection in daylight. They and ε are means over polarisations. The film is free-standing and has that mean ε, and the sunlight is AM1.5G. The sphere is far smaller than the wavelength, and a value for a range is a mean over photon energy. The dip is the lowest clear local minimum from 390 to 750 nm, and its place is only rough.", "The lowest plasmon is taken as the first energy at which ε₁ rises through zero with an ε₂ under 2, or under 5 if that zero is sharp. The strongest peak of energy loss can lie far higher. Over 8 eV ε₁ often grazes zero, so the plasmon can be many eV wide, and another zero could have counted. Its energy hasn't been tested against measurement."], "structure": {"cell": {"a": 7.902, "c": 5.819}, "sites": [["Sr", "2a", 0, 0, 0], ["Mg", "4d", 0, 0.5, 0.25], ["In", "8h", 0.3047, 0.3047, 0]], "relaxed_in": "r²SCAN", "starting_structure": "a calculated one from the Alexandria database"}, "values": {"unscreened_plasma_energy_of_free_electrons_eV": 5.62, "least_unscreened_plasma_energy_over_polarisations_eV": 5.53, "polarisation_of_plasmon_and_onset": "none, as they are those of the mean ε", "lowest_plasmon_eV": 11.15, "interband_onset_eV": null, "reflectance_percent": {"450 nm": 73, "550 nm": 71, "633 nm": 70, "650 nm": 70}, "permittivity_at_633_nm": {"ε1": -15, "ε2": 27}, "dip_in_reflectance": {"wavelength_nm": 700, "reflectance_percent": 68}, "interband_ε2": {"0.5 eV": 93, "0.75 eV": 67, "1 eV": 50, "1.25 eV": 34, "1.5 eV": 28, "2 eV": 26, "3 eV": 11, "5 eV": 2.3}, "plasmonic_quality_−ε1/ε2_at_633_nm": 0.54, "colour_CIELAB": {"L*": 88, "a*": 0, "b*": -1, "C*": 1}, "sunlight_absorbed_by_an_opaque_piece_percent": 26, "daylight_through_a_10_nm_film_percent": 16, "width_of_hyperbolic_range_eV": 0.0, "absorption_of_a_small_sphere_in_water_um2_per_um3": {"400 to 700 nm": 11, "700 to 1350 nm": 3.5}, "mean_interband_ε2_from_800_to_2500_nm": 52}, "ground_state": {"method": "r²SCAN", "program": "dft", "energy_above_hull_meV_per_atom": 62, "magnetic_order": "none"}, "notes_on_the_results": {"notes": ["The free electrons' plasma energy is 5.62 eV (5.7 across c and 5.5 along c). With the transitions between bands, the lowest plasmon lies at 11.15 eV, where the mean ε₁ rises through zero and ε₂, with the free electrons' part, is 0.17.", "The mean ε₂ of the transitions between bands is already over 1 at 0.3 eV, the lowest energy that is looked at, so no onset is given. A clear window, in which it stays under 1 just above the plasmon, is looked for only where the plasmon lies under 5 eV.", "At 633 nm, depending on the polarisation, it reflects 71% across c and 68% along c, a contrast of 3 points.", "The absorption of a small sphere of it in water has no strong, clear peak between 0.5 and 5 eV, but rises to 170 μm² per μm³ by 5 eV. The sphere's plasmon needs ε₁ near −3.5 and a small ε₂."]}, "run_times": {"this_property": ["r²SCAN single point with independent-particle optics (7 atoms, 320 k-points, 80-point k-mesh for the optics, 99 bands, k·p interpolation between the k-points): 31 s on 4 vCPUs (AMD EPYC)."]}}